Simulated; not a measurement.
{"formula": "ZrCo2RuB", "space_group": "P4/mmm", "property": "plasma frequency and Fermi velocity", "method": {"name": "r²SCAN", "program": "The DFT code and BoltzTraP2 26.3.1", "known_error": "In our tests on 28 metals, its plasma frequencies missed the measured ones by 13% in the median and were mostly too high, most of all in the magnets Fe and FeSn, at 1.7 and 2.6 times the measured."}, "notes": ["BoltzTraP2 interpolated the bands from 165 irreducible k-points. The sums over the Fermi surface are at 300 K, without spin–orbit coupling. The plasma frequency is Drude's, unscreened. All electrons are taken to have one mean free path λ, which isn't calculated. Correlations that make electrons heavier are left out.", "These are the figures of the magnetic order that is given, and can change much with that order.", "The remaining notes are on the crystal's structure and ground state.", "r²SCAN puts the magnetic metals Cr, Fe and Co too low in energy beside many of their compounds, so one that has been made can seem unstable, most of all where that element is among its competing phases.", "r²SCAN can give a metal moments that are too large, or that the real one lacks, and can choose the wrong order."], "values": {"plasma_frequency_eV": 2.65, "rms_fermi_velocity_1e5_m_per_s": 2.92, "resistivity_times_mean_free_path_1e-16_ohm_m2": 21.8, "lowest_plasma_frequency_eV": 2.24, "highest_plasma_frequency_eV": 2.83, "resistivity_times_mean_free_path_along_best_axis_1e-16_ohm_m2": 19.3, "resistivity_times_mean_free_path_along_worst_axis_1e-16_ohm_m2": 29.5}, "structure": {"cell": {"a": 3.9, "c": 4.066}, "sites": [["Zr", "1a", 0, 0, 0], ["Co", "2e", 0, 0.5, 0.5], ["Ru", "1c", 0.5, 0.5, 0], ["B", "1d", 0.5, 0.5, 0.5]], "relaxed_in": "r²SCAN", "starting_structure": "a calculated one from the Alexandria database"}, "ground_state": {"method": "r²SCAN", "program": "dft", "energy_above_hull_meV_per_atom": 116, "magnetic_order": "antiferromagnetic"}, "notes_on_the_results": {"notes": ["The plasma frequency is 2.83 eV in the ab plane and 2.24 along c, with a root mean square of 2.65. On their own k-mesh, these sums have 0.39 states per eV and atom at the Fermi level.", "The resistivity times λ is 19.3 × 10⁻¹⁶ Ω m² in the ab plane and 29.5 along c, with a harmonic mean of 21.8."]}, "run_times": {"this_property": ["r²SCAN single point with band energies, 3 runs (10 atoms, 726 k-points, spin-polarised): from 14 s (bands at 72 k-points) to 29 s (bands at 320 k-points) on 16 vCPUs (AMD EPYC), summing to 65 s.", "BoltzTraP2, band interpolation and Boltzmann transport, 2 runs (10 atoms): 4 s (8 bands, 72 irreducible k-points) and 4 s (10 bands, 165 irreducible k-points) on 4 vCPUs (AMD EPYC).", "Together these used 18 vCPU-minutes."]}}